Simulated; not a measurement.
{"formula": "Mg5Tl2", "space_group": "Ibam", "property": "plasma frequency and Fermi velocity", "method": {"name": "r²SCAN", "program": "The DFT code and BoltzTraP2 26.3.1", "known_error": "In our tests on 28 metals, its plasma frequencies missed the measured ones by 13% in the median and were mostly too high, most of all in the magnets Fe and FeSn, at 1.7 and 2.6 times the measured."}, "notes": ["BoltzTraP2 interpolated the bands from 2155 irreducible k-points. The sums over the Fermi surface are at 300 K, without spin–orbit coupling. The plasma frequency is Drude's, unscreened. All electrons are taken to have one mean free path λ, which isn't calculated. Correlations that make electrons heavier are left out."], "structure": {"cell": {"a": 7.288, "b": 14.119, "c": 6.243}, "sites": [["Mg", "4a", 0, 0, 0.25], ["Mg", "8g", 0, 0.2318, 0.25], ["Mg", "8j", 0.1641, 0.4114, 0], ["Tl", "8j", 0.2313, 0.6216, 0]], "relaxed_in": "r²SCAN", "starting_structure": "a calculated one from the Materials Project"}, "values": {"plasma_frequency_eV": 5.11, "rms_fermi_velocity_1e5_m_per_s": 8.28, "resistivity_times_mean_free_path_1e-16_ohm_m2": 16.6, "lowest_plasma_frequency_eV": 4.84, "highest_plasma_frequency_eV": 5.41, "resistivity_times_mean_free_path_along_best_axis_1e-16_ohm_m2": 15.4, "resistivity_times_mean_free_path_along_worst_axis_1e-16_ohm_m2": 17.5}, "ground_state": {"method": "r²SCAN", "program": "dft", "energy_above_hull_meV_per_atom": 0, "magnetic_order": "none"}, "notes_on_the_results": {"notes": ["The plasma frequency is 5.41 eV along b, 5.05 along c and 4.84 along a, with a root mean square of 5.11. On their own k-mesh, these sums have 0.33 states per eV and atom at the Fermi level.", "The resistivity times λ is 15.4 × 10⁻¹⁶ Ω m² along b, 17.2 along c and 17.5 along a, with a harmonic mean of 16.6."]}, "run_times": {"this_property": ["r²SCAN single point with band energies, 9 runs (14 atoms, 147 k-points): from 8 s (bands at 48 k-points) to 2.3 min (bands at 2,155 k-points) on 16 vCPUs (AMD EPYC), summing to 5.7 min.", "BoltzTraP2, band interpolation and Boltzmann transport, 5 runs (14 atoms): from 8 s (7 bands, 48 irreducible k-points) to 31 s (8 bands, 2,155 irreducible k-points) on 4 vCPUs (AMD EPYC), summing to 70 s.", "Together these used 96 vCPU-minutes."]}}